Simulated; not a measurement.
{"formula": "Y5ON4", "space_group": "Immm", "property": "orbital make-up of the electronic states", "method": {"name": "r²SCAN, with Löwdin's projections of the states", "program": "our DFT code", "known_error": "In our tests on 61 crystals, our DFT code and VASP agreed within 0.05 eV on a centre and 1 point on a share nine times in ten, but another choice of orbitals often changes a share by 10 to 60% of itself, and typically moves a centre by 0.1 eV, or by 0.3 for an early metal's d and 0.7 for a metal's p."}, "notes": ["Our DFT code projects the states on free atoms' orbitals, made orthogonal by Löwdin's method, and our own script averages over energy, so counts and shares are approximate.", "A shell's centre is the mean energy of the middle 80% of its filled states, over all its element's atoms, and its marks are the means around their 10% and 90% points. Its count includes its share of the bonds, so a formally empty shell has one too.", "What a shell has below the lowest energy that is counted, as in the 2s bands of N, O and F, is left out, so its count can be short.", "Energies are from the Fermi level, and states are counted down to −12 eV. A shell may have gaps between its marks, so its centre is a mean and needn't be a level. Weight in a distant band can pull a mark far out, and the centre too.", "Densities of states are of both spins, and are converged to about 5%, except beside narrow peaks and in dips. Those at the Fermi level are averaged over about 0.1 eV, so beside a steep edge they take in its tail.", "The rest of the states lies in shells that aren't named, such as most elements' outer s, or in no orbital, as between the atoms. Most metals' empty p shells aren't projected on, so their neighbours' counts and shares take in part of that weight.", "The d shell of Y is wide enough to take in part of the neighbours' states, so its weight in the filled states and at the Fermi level can be too high."], "values": {"filled_shells": {"Y 4d": {"electrons_per_atom": 1.5, "centre_eV": -3.76, "lower_mark_eV": -5.7, "upper_mark_eV": -1.4}, "O 2p": {"electrons_per_atom": 4.9, "centre_eV": -5.95, "lower_mark_eV": -6.5, "upper_mark_eV": -4.8}, "N 2p": {"electrons_per_atom": 4.2, "centre_eV": -3.58, "lower_mark_eV": -4.7, "upper_mark_eV": -2.7}}, "states_at_the_fermi_level_per_eV_per_atom": 0.14, "mean_states_per_eV_per_atom_in_ranges_from_the_fermi_level": {"−1.5 to 0 eV": 0.067, "−0.3 to 0 eV": 0.13, "0 to 0.3 eV": 0.16, "0 to 1.5 eV": 0.23}, "shares_at_the_fermi_level_percent": {"Y 4d": 85, "N 2p": 11, "O 2p": 2, "the rest": 2}, "states_at_the_fermi_level_per_eV_per_atom_of_its_element": {"Y 4d": 0.23, "O 2p": 0.022, "N 2p": 0.038}}, "structure": {"cell": {"a": 3.447, "b": 4.865, "c": 17.254}, "sites": [["Y", "2a", 0, 0, 0], ["Y", "4i", 0, 0, 0.2], ["Y", "4i", 0, 0, 0.3961], ["O", "2d", 0.5, 0, 0.5], ["N", "4j", 0.5, 0, 0.0978], ["N", "4j", 0.5, 0, 0.3025]], "relaxed_in": "r²SCAN", "starting_structure": "a calculated one from the Alexandria database"}, "ground_state": {"method": "r²SCAN", "program": "our DFT code", "energy_above_hull_meV_per_atom": 5, "magnetic_order": "none"}, "notes_on_the_results": {"notes": ["Within 1.5 eV of the Fermi level the density of states, per eV and atom and averaged over about 0.1 eV, is highest (0.36) at the upper end of that range. Unaveraged, it is under 0.002, as in a gap or a very light band, from about −2.14 to −1.24 eV."]}, "run_times": {"this_property": ["Our DFT code, r²SCAN single point with density of states (10 atoms, 11×11×11 k-mesh, 19×19×19 k-mesh for the density of states): 46 s on 16 vCPUs (AMD EPYC)."]}}